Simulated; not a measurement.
{"step": "NiCp2* → Ni(Cp)* + (Cp)*", "abbreviations": {"Cp": "cyclopentadienyl, C5H5"}, "face": "Ni(111)", "about": "Part of a network of reactions for the thermal atomic layer deposition of Ni on itself. The slab was cut from the crystal at rev-vdW-DF2's lattice (a = 3.497 Å), and is 6.1 Å thick, with its lowest 50% of atoms held. It's a magnet in rev-vdW-DF2, with up to 0.7 μB on an atom, and the learned potentials that proposed its structures take no spin. In rev-vdW-DF2's tests of this slab with Cl, CO and an adatom, a finer k-mesh than the energies' moved an energy of adsorption by up to 0.01 eV (0.8%), a wider cell (where the site was the same) by 0.007 eV (0.4%), and more held layers by 0.01 eV (0.6%), where the percentages are of those energies' mean size. r²SCAN+rVV10 makes the clean slab a stronger magnet than rev-vdW-DF2 does (0.81 μB an atom against 0.65), and can stand apart on it: counted from CH₄ and H₂, it puts a C atom 0.48 eV higher, against at most 0.13 on the pure metals without spin.", "method": "Plane-wave PAW DFT in our DFT code. rev-vdW-DF2 made the structures and vibrations, from starts that learned potentials proposed, and r²SCAN+rVV10, optB88-vdW and RPBE are single points on those structures. optB88-vdW is close kin to rev-vdW-DF2, so their agreement shows little, and RPBE has no dispersion, so it binds large fragments too weakly. A star marks what is adsorbed. Each fragment is alone in its cell on a clean face, where a film that grows is crowded and rough. Energies are electronic, with no zero-point energy unless they say so. The slab is Ni100, with its lowest 50 atoms held, in a cell of 1.32 nm² by 25 Å, with a dipole correction. Its k-mesh is 2×2 shifted for structures and 2×2 shifted for energies, which are extrapolated from a Gaussian smearing of 0.2 eV. Each energy had a search for lower electronic states. rev-vdW-DF2's also tested for a magnet, and the other methods have spin only where it found one. Wavenumbers are with the slab held still, so by the reduced mass the stretch of a bond to one of its atoms is too low, by up to about half where that atom is much the lighter. Reactants and products are each at their lowest found, and apart, from runs that aren't among those timed here. For a metal complex that any cycle doses, a whole silane, H2, O2, O3 and N2O, that is only among the forms in which it lands from the gas. Free molecules and solids were relaxed in rev-vdW-DF2 too, in cells and meshes of their own, and each method has one cutoff for them and the slab. Atoms count as bonded within 1.22 times the sum of their covalent radii plus 0.1 Å, and hollows of different stacking aren't told apart.", "search": "The learned potential PET-MAD began 32 scans, and refined the lowest, which it also tried at 24 other places. Another learned potential climbed from 32 copies of the lowest tops. DFT tried 4 of the lowest paths, and a lower one may exist. Moves between sites and conformers are taken to be faster than the step. One calculator jumped between all these structures, which is the likely cause of any warning on its trajectory's energy.", "known_errors": ["Against 15 barriers of small molecules on Ru, Rh, Ir and NiAl, derived from measurements (three are those of functionals that match molecular beams, one of them RPBE), the mean absolute error was 0.41 eV (46% of the mean size) in rev-vdW-DF2, 0.50 (55%) in r²SCAN+rVV10, 0.35 (39%) in optB88-vdW and 0.16 (18%) in RPBE. On average rev-vdW-DF2 put the 7 from the gas 0.56 eV (77%) too low, the 5 splittings on the surface 0.29 eV (31%) too low and the 3 recombinations 0.28 eV (22%) too high. In rev-vdW-DF2, 29 differences between them of over 0.2 eV (0.87 on average) were 58% off, and 86% had the right sign. So rev-vdW-DF2 missed our pass mark (0.2 eV and 25%, with differences under 50% off and 85% right in sign). RPBE met it. Trends between faces are barely tested. No measured case had a halogen, a precursor or a large ligand, or was on Mo or a silicide.", "In all 26 whole reactions that were checked against tabulated enthalpies (of metal halides, carbonyls and RuO₄), all four methods put the way from the gaseous precursor to the film too far uphill, by a mean 1.6 to 1.9 eV a molecule (47% to 57% of the mean size). Their spread doesn't show this error, and how it's shared among the steps is unknown.", "A random 162 steps were searched again on PET-MAD alone, about three times as hard and from another seed. In rev-vdW-DF2 its top was over 0.1 eV lower (about 14% of a typical barrier) in 24, and that much higher in 11. Only 10 of the lower ones were converged saddles that lead to the products, and those were at most 0.5 eV lower.", "As a test of the program alone, VASP made r²SCAN+rVV10 single points on the same structures for 1099 steps of smaller fragments without spin. Its barriers differed from our DFT code's by a mean 0.004 eV (0.6% of their mean size), and by at most 0.03."], "outcome": "On the lowest proposed path DFT couldn't converge this step's saddle, so the barrier is only an estimate, which may be too high or too low. The top is no stationary point: DFT relaxed it with its reacting coordinates held where PET-MAD's path was highest, and with springs on any other bond within the adsorbate that was about to part. Its distances from the slab were held too, as a first relaxation slid away from that point or was otherwise unsound. ", "reaction_energy_eV": {"rev-vdW-DF2": -1.81, "r²SCAN+rVV10": -1.78, "optB88-vdW": -1.85, "RPBE": -1.52, "range": "0.33 eV, 19% of their mean size (0.07 eV without RPBE)", "signs": "agree"}, "in_rev-vdW-DF2": {"apart": {"NiCp2*": "C to 1 Ni (×5)", "Ni(Cp)*": "Ni to 3 Ni", "(Cp)*": "C to 1 Ni (×5)"}, "at_the_top": {"bonds_to_the_slab_Å": {"C2–Ni(s)": [1.96], "C4–Ni(s)": [2.12, 2.19, 2.3], "H5–Ni(s)": [1.83], "C6–Ni(s)": [2.03], "C8–Ni(s)": [2.07], "C10–Ni(s)": [2.08]}, "own_bonds_Å": {"Ni1–C4": 1.98, "C2–C4": 1.49, "C4–H5": 1.14, "Ni1–C6": 2.0, "C4–C6": 1.52, "C6–C8": 1.48, "C2–C10": 1.47, "C8–C10": 1.44, "Ni1–C12": 2.14, "Ni1–C14": 2.15, "C12–C14": 1.42, "Ni1–C16": 2.09, "C14–C16": 1.44, "Ni1–C18": 2.08, "C16–C18": 1.43, "Ni1–C20": 2.09, "C12–C20": 1.43, "C18–C20": 1.43}, "bader_charge_e": -0.22, "bader_charges_e": {"Ni1": 0.59, "C2": -0.15, "C4": -0.32, "C6": -0.23, "C8": -0.11, "C10": -0.11, "C12": -0.1, "C14": -0.1, "C16": -0.11, "C18": -0.12, "C20": -0.12}, "work_function_eV": {"clean": 5.34, "with_it": 4.32}, "d_band_centre_of_the_bonded_atoms_when_clean_eV": -1.46, "moment_of_the_cell_μB": {"clean": 64.57, "with_it": 63.37}, "largest_move_of_a_slab_atom_Å": 0.2, "wavenumbers_cm-1": "21i 39 44 69 75 81 104 118 196 266 283 303 338 358 448 519 541 559 570 693 719 733 741 761 771 773 793 800 803 808 847 865 867 872 902 949 966 987 996 1019 1030 1034 1092 1104 1191 1224 1243 1286 1309 1310 1312 1397 1409 2509 3008 3070 3077 3088 3120 3129 3138 3141 3154"}}, "notes": ["NiCp2* is taken as it lands from the gas, with no full bond from its Ni to the slab. A form with one may be much lower, and may be the one in which it lands on another face.", "Whatever has over nine atoms other than H is in a wider cell than the rest. Each energy is taken against its own cell's clean slab."], "run_times": ["a search for a fragment's poses with the learned potential PET-MAD (121 atoms): 1,142 s on 16 vCPUs (Intel Xeon).", "a search for a step's saddles with the learned potential PET-MAD (121 atoms): 3,994 s on 16 vCPUs (AMD EPYC).", "rev-vdW-DF2 search for a saddle and its ends in our DFT code, with the learned potential PET-MAD choosing the steps, 2 runs (121 atoms): 23,716 to 31,309 s each on 16 vCPUs (Intel Xeon).", "rev-vdW-DF2 relaxation of a slab in our DFT code (100 atoms): 535 s on 16 vCPUs (Intel Xeon).", "rev-vdW-DF2 single point on a slab in our DFT code, with a search for lower electronic states, 3 runs (100 to 121 atoms): 287 to 577 s each on 16 vCPUs (AMD EPYC, Intel Xeon).", "r²SCAN+rVV10 single point on a slab in our DFT code, with a search for lower electronic states, 2 runs (100 to 121 atoms): 732 to 854 s each on 16 vCPUs (AMD EPYC, Intel Xeon).", "optB88-vdW single point on a slab in our DFT code, with a search for lower electronic states, 2 runs (100 to 121 atoms): 323 to 526 s each on 16 vCPUs (AMD EPYC, Intel Xeon).", "RPBE single point on a slab in our DFT code, with a search for lower electronic states, 2 runs (100 to 121 atoms): 389 to 442 s each on 16 vCPUs (Intel Xeon).", "searches for saddles and their ends with a learned potential, and not DFT (121 atoms): 26 s on one shared H100.", "rev-vdW-DF2 relaxation of a held top in our DFT code, with the learned potential PET-MAD choosing the steps, 2 runs (121 atoms): 406 to 463 s each on 16 vCPUs (AMD EPYC).", "rev-vdW-DF2 force constants of an adsorbate by finite differences in our DFT code, 4 runs (121 atoms): 1,598 to 2,881 s each on 16 vCPUs (AMD EPYC, Intel Xeon)."]}